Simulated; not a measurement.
{"formula": "PtGeAs", "space_group": "P2_1/c", "property": "electric field gradients and quadrupole couplings", "method": {"name": "r²SCAN", "program": "dft", "known_error": "In our tests on 74 crystals, 83 quadrupole couplings of various elements lay typically 10% from the measured ones, and within 25% four times in five, though small ones can be far off."}, "notes": ["The gradients are for atoms at rest. Vzz is the tensor's principal value of largest size. A coupling is the size of eQVzz/h, for the isotope's tabulated quadrupole moment Q (Stone, IAEA, INDC(NDS)-0833, 2021).", "Spin–orbit coupling is left out, which can move the gradients at and beside Pt. In our tests it moved some heavy elements' by next to nothing, and Bi's in Bi₂Se₃ by over half."], "caution": "Some of these results are doubtful; see the notes after them.", "structure": {"cell": {"a": 6.201, "b": 6.199, "c": 6.295, "beta": 115.29}, "sites": [["Pt", "4e", 0.2335, -0.0006, 0.216], ["Ge", "4e", 0.1629, 0.631, 0.3192], ["As", "4e", 0.3372, 0.1242, 0.6342]], "relaxed_in": "r²SCAN", "starting_structure": "a guess, made by putting other elements into another crystal's structure, and relaxing or resizing it with learned potentials"}, "values": {"sites": {"Pt": {"Vzz_1e21_V_per_m2": null}, "Ge": {"Vzz_1e21_V_per_m2": 13.2, "asymmetry": 0.86, "isotope": "73Ge", "quadrupole_coupling_size_MHz": 62.7, "highest_NQR_line_MHz": 9.8}, "As": {"Vzz_1e21_V_per_m2": 5.93, "asymmetry": 0.71, "Vzz_axis": "at 82° to its shortest bond (to Ge)", "isotope": "75As", "quadrupole_coupling_size_MHz": 44.6, "highest_NQR_line_MHz": 24.1}}}, "ground_state": {"method": "r²SCAN", "program": "dft", "energy_above_hull_meV_per_atom": 0, "magnetic_order": "none"}, "notes_on_the_results": {"notes": ["In 10²¹ V/m², Vzz comes out as +17.3 (asymmetry 0.17) at Pt. That isn't given as a value, since it's what is left of large parts that cancel, on which our codes have disagreed.", "By Löwdin's projections, As's p orbital along the axis of Vzz holds 1.13 electrons, and the two across it 1.17 each on average. These counts move charge from anions to cations, so they compare only between sites with like neighbours, and to about 0.03 electron. In our tests an imbalance of under 0.2 electron followed the gradient poorly.", "Where the asymmetry is near 1, Vzz's sign and axis say little.", "The remaining notes are on the crystal's structure and ground state.", "In r²SCAN, a gap as narrow as this crystal's is often half the real one, or less."]}, "run_times": {"this_property": ["r²SCAN single point with electric field gradients (12 atoms, 384 k-points): 14 s on 16 vCPUs (AMD EPYC).", "r²SCAN single point (12 atoms, 384 k-points): 21 s on 16 vCPUs (AMD EPYC).", "Together these used 9.3 vCPU-minutes."]}}